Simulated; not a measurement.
{"formula": "BaSrV4N8", "space_group": "P-31m", "property": "spin–orbit splittings at the band edges", "method": {"name": "r²SCAN with spin–orbit coupling", "program": "dft", "known_error": "In our tests on 11 semiconductors with no atom heavier than tellurium, r²SCAN's split-off energies were typically 5% under the measured ones (in Carrier and Wei, arXiv:cond-mat/0403409), while its gaps are usually too narrow, and its spin splittings have had only one test against measurement (Sakano et al., arXiv:1205.3005)."}, "notes": ["The bands, and so the gap, were made self-consistent with spin–orbit coupling, with no atom moved.", "The crystal has an inversion, which with time reversal keeps every level twofold, so no band's spins are split.", "Coordinates of k are in the reciprocal axes of the conventional cell.", "The remaining notes are on the crystal's structure and ground state.", "The gap in r²SCAN is typically 20 to 30% too narrow, by our tests."], "structure": {"cell": {"a": 5.441, "c": 8.06}, "sites": [["Ba", "1a", 0, 0, 0], ["Sr", "1b", 0, 0, 0.5], ["V", "4h", "1/3", "2/3", 0.2211], ["N", "2c", "1/3", "2/3", 0], ["N", "6k", 0.3668, 0, 0.2833]], "relaxed_in": "r²SCAN", "starting_structure": "a calculated one, made by putting other elements into a structure from the Materials Project or the Crystallography Open Database and relaxing it with the learned potential PET-OMat"}, "values": {"r²SCAN_gap_without_the_coupling_eV": 1.6, "r²SCAN_gap_with_the_coupling_eV": 1.6, "valence_top_at": "L", "conduction_bottom_at": "near k = (0.33, 0.33, 0.42)", "valence_spin_splitting_meV": 0, "valence_spin_splitting_coefficient_α_eV_Å": 0, "conduction_spin_splitting_meV": 0, "conduction_spin_splitting_coefficient_α_eV_Å": 0}, "ground_state": {"method": "r²SCAN", "program": "dft", "energy_above_hull_meV_per_atom": 0, "magnetic_order": "none"}, "notes_on_the_results": {"notes": ["Without the coupling, neither edge is a threefold level that lies clear of the other bands, so no split-off energy is given."]}, "run_times": {"this_property": ["r²SCAN+SOC single point with band energies (14 atoms, 48 k-points, with a search for the band edges over many further k-points): 17 s on 16 vCPUs (AMD EPYC)."]}}